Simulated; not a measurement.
{"formula": "CsTcBr6", "space_group": "C2/m", "property": "relaxed structure and formation energy", "method": {"name": "r²SCAN+rVV10", "program": "dft"}, "notes": ["A learned potential took the relaxation's first steps, and DFT finished it. No distortion of lower symmetry was looked for, except any that an order of spins or orbitals brings, so the crystal may be unstable against one.", "The hull is built from a list of measured and predicted phases of these elements, in the same method. Most of those were relaxed by a learned potential and then loosely by DFT, which in a few left the potential's cell as it was.", "In our tests the cohesive energies of 22 transition metals missed by 0.4 eV per atom on average, and a compound carries its elements' errors in proportion.", "The density takes Tc's mass number as 98.", "The states at the Fermi level are averaged over about 0.1 eV.", "A label such as Br1 counts that element's sites, in the structure's order.", "The formation energy is relative to bcc Cs, hcp Tc and solid Br₂.", "Our list of phases has no other structure of this formula, so none was compared.", "Technetium has no stable isotope, so this crystal is radioactive.", "Without a U, r²SCAN+rVV10 can turn an insulating oxide or halide with moments into a metal.", "r²SCAN+rVV10 can give a metal moments that are too large, or that the real one lacks, and can choose the wrong order."], "structure": {"cell": {"a": 10.857, "b": 6.996, "c": 8.914, "beta": 126.31}, "sites": [["Cs", "2a", 0, 0, 0], ["Tc", "2d", 0, 0.5, 0.5], ["Br", "4i", 0.2812, 0, 0.5212], ["Br", "8j", 0.1294, 0.2488, 0.7465]], "relaxed_in": "r²SCAN+rVV10", "before_relaxation": {"source": "a calculated one from the Alexandria database", "space_group": "C2/m", "cell": {"a": 11.323, "b": 7.341, "c": 9.036, "beta": 126.22}, "sites": [["Cs", "2a", 0, 0, 0], ["Tc", "2d", 0, 0.5, 0.5], ["Br", "4i", 0.2988, 0, 0.5369], ["Br", "8j", 0.1321, 0.2577, 0.7419]]}}, "values": {"formation_energy_eV_per_atom": -0.849, "energy_above_hull_meV_per_atom": 97, "cohesive_energy_eV_per_atom": 2.89, "band_gap_eV": 0.0, "states_at_fermi_level_per_eV_per_atom": 0.54, "unenhanced_sommerfeld_coefficient_mJ_per_K2_per_mol_of_atoms": 1.27, "density_g_per_cm3": 4.32, "volume_Å3_per_atom": 34.1, "magnetic_order": "ferromagnetic", "kind_of_order_is_decided_in_this_method": true, "net_moment_μB_per_formula_unit": 2.31, "dimensions_of_bonding": 3, "is_polar": false, "nearest_neighbours_Å": {"Tc–Br": 2.49, "Cs–Br": 3.69}, "neighbours": {"Cs": "10 Br (4 at 3.69, 4 at 3.72 and 2 at 3.76 Å)", "Tc": "6 Br (2 at 2.49 and 4 at 2.50 Å) [TcBr₆ octahedron]", "Br1": "1 Tc at 2.49 Å and 1 Cs at 3.76 Å", "Br2": "1 Tc at 2.50 Å and 2 Cs at 3.69 and 3.72 Å"}, "lowest_mixture_of_other_formulas": [{"formula": "Cs2TcBr6", "space_group": "Fm-3m", "share_of_atoms": 0.562, "formation_energy_eV_per_atom": -1.366, "structure_is_by_analogy": true}, {"formula": "TcBr4", "space_group": "Pbca", "share_of_atoms": 0.312, "formation_energy_eV_per_atom": -0.566, "structure_is_from": "the Materials Project"}, {"formula": "Br2", "share_of_atoms": 0.125}], "energy_above_that_mixture_meV_per_atom": 97}, "notes_on_the_results": {"on_the_method": {"known_error": "On compounds with a large volume per atom in our tests, it missed measured formation enthalpies by 0.06 eV per atom and volumes by 1.7% on average. Its competing phases and elements may have used any of our builds. Put on one zero, their energies agreed within 0.13 meV per atom in nine of ten, but about one magnetic run in fifty ended in another state."}}, "run_times": {"relaxation_and_ground_state": ["The learned potential PET-MAD, first guess at the structure, which DFT may not use (8 atoms): 12 s on 4 vCPUs (Intel Xeon).", "r²SCAN+rVV10 single point, 4 runs (8 atoms): from 10 s (80 k-points, light settings) to 19 s (36 k-points, spin-polarised) on 4 vCPUs (Intel Xeon), summing to 60 s.", "r²SCAN+rVV10 single point, 10 runs (spin-polarised): from 8 s (8 atoms, 100 k-points, light settings) to 44 s (16 atoms, 192 k-points) on 16 vCPUs, summing to 3.0 min.", "r²SCAN+rVV10 relaxation (8 atoms, 144 k-points, spin-polarised, 6 steps): 19 s on 16 vCPUs (Intel Xeon).", "r²SCAN+rVV10 single point with band energies, 2 runs (8 atoms, 384 k-points, spin-polarised): 23 s (bands at 40 k-points) and 28 s (bands at 231 k-points) on 16 vCPUs.", "Together these used 72 vCPU-minutes."]}}